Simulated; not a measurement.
{"formula": "Ba2CaBi2CuF14", "space_group": "C2/c", "property": "effective masses", "method": {"name": "r²SCAN without spin–orbit coupling or phonons, as the bare bands' conductivity masses, averaged over each edge's carriers at 300 K", "program": "The DFT code and BoltzTraP2 26.3.1"}, "notes": ["A carrier's mass is the harmonic mean over directions.", "The distance to the next band is the least at one k-point, among the states within 0.1 eV of the edge.", "A density-of-states mass is that of one band with both spins which would hold as many carriers.", "The moments are held in their order, which a real crystal may have lost at 300 K. Another order, even of nearly the same energy, can halve or double a heavy mass.", "Values are capped at 50 mₑ. A heavier mass is only rough, and the interpolation's noise can make it far too light.", "Coordinates of k are in the reciprocal axes of the conventional cell.", "The remaining notes are on the crystal's structure and ground state.", "r²SCAN can choose the wrong magnetic order, or give one to a crystal that really has none."], "caution": "Some of these results are doubtful; see the notes after them.", "structure": {"cell": {"a": 14.01, "b": 5.422, "c": 16.521, "beta": 91.35}, "sites": [["Ba", "8f", 0.1876, 0.4164, 0.3824], ["Ca", "4e", 0, 0.9628, 0.25], ["Bi", "8f", 0.1, 0.4748, 0.1209], ["Cu", "4a", 0, 0, 0], ["F", "8f", 0.0204, 0.1176, 0.3888], ["F", "8f", 0.0349, 0.3628, 0.8281], ["F", "8f", 0.0713, 0.2912, 0.9847], ["F", "8f", 0.1164, 0.2594, 0.2382], ["F", "8f", 0.1452, 0.2217, 0.5308], ["F", "8f", 0.1508, 0.2211, 0.6969], ["F", "8f", 0.245, 0.1056, 0.8867]], "relaxed_in": "r²SCAN", "starting_structure": "a calculated one from the Alexandria database"}, "values": {"electron_mass_mₑ": "over 50", "electron_masses_by_direction_mₑ": {"along c": "over 50", "along b": "over 50", "normal to the bc plane": "over 50"}, "electron_density_of_states_mass_mₑ": 19, "effective_density_of_conduction_states_at_300_K_per_cm3": 2.1e+21, "conduction_bottom_at": "zone-boundary point k = (0.5, 0.5, 0)", "distance_to_the_next_conduction_band_of_its_spin_eV": 0.0, "distance_to_the_conduction_bottom_of_the_other_spin_eV": 3.07, "hole_mass_mₑ": "over 50", "hole_masses_by_direction_mₑ": {"along a": 49, "along b": "over 50", "along c": "over 50"}, "hole_density_of_states_mass_mₑ": 17, "effective_density_of_valence_states_at_300_K_per_cm3": 1.7e+21, "valence_top_at": "zone-boundary point k = (1, 0, 0)", "distance_to_the_next_valence_band_of_its_spin_eV": 0.0, "distance_to_the_valence_top_of_the_other_spin_eV": 0.61}, "ground_state": {"method": "r²SCAN", "program": "dft", "energy_above_hull_meV_per_atom": 56, "magnetic_order": "ferromagnetic", "kind_of_order_is_decided_in_this_method": false}, "notes_on_the_results": {"notes": ["Electrons, whose edge lies at the zone-boundary point k = (0.5, 0.5, 0): 180 mₑ along c, 590 along b and over 2000 normal to the bc plane, with a harmonic mean of 390. Their density-of-states mass, that of one band with both spins which would hold as many carriers as all their valleys do, is 19.3 mₑ. At the edge's own wavevector, the next band of its spin lies 0.01 eV higher. Among the states within 0.1 eV of the edge, that vertical distance falls to zero. The other spin's edge lies about 3.07 eV higher.", "The valence band comes within 0.02 eV of its top at the zone-boundary point k = (0.5, 0.5, 0) too.", "Holes, whose edge lies at the zone-boundary point k = (1, 0, 0): 49.3 mₑ along a, 330 along b and 2100 along c, with a harmonic mean of 130. Their band comes within 0.02 eV of that edge at the zone-boundary point k = (0.5, 0.5, 0), where the gap counts as direct. Their density-of-states mass, that of one band with both spins which would hold as many carriers as all their valleys do, is 16.6 mₑ. At the edge's own wavevector, the next band of its spin lies 0.01 eV lower. Among the states within 0.1 eV of the edge, that vertical distance falls to zero. The other spin's edge lies about 0.61 eV lower.", "The gap of these bands, 1.82 eV, is well under HSE06's, 4.61, but HSE06 can overstate the gaps of such compounds, so either may be the nearer.", "A check of the slopes at some points suggests that the interpolation makes the electrons about 10% too light.", "The remaining notes are on the crystal's structure and ground state.", "The magnetic order is undecided, since the lowest states are too close to rank with confidence.", "Without a U, the gap in r²SCAN of a compound with moments on an open d shell can be several times too narrow."], "on_the_method": {"known_error": "We have no test on magnets or on bands as narrow as its electrons' and holes', whose masses depend strongly on the functional, and whose real carriers often hop as small polarons."}}, "run_times": {"this_property": ["r²SCAN single point with band energies, 7 runs (40 atoms, 80 k-points, spin-polarised): from 48 s (bands at 1 k-point) to 3.6 min (bands at 160 k-points) on 16 vCPUs (AMD EPYC), summing to 17 min.", "BoltzTraP2, band interpolation and Boltzmann transport (40 atoms, 4 bands, 34 irreducible k-points): 2 s on 4 vCPUs (AMD EPYC).", "Together these used 4.6 vCPU-hours."]}}